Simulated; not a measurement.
{"formula": "Mg3(BO3)F3", "space_group": "P6_3/m", "property": "doping limits", "method": {"name": "r²SCAN supercells of the charged native defects, at one k-point, corrected for their size, and set against HSE06's band edges", "program": "VASP 6.6.1, with our DFT code for the band edges and the permittivity, and pydefect 0.10.1 for the correction", "known_error": "Where two crystals' limits differed by 0.75 eV or more, the one with the lower value had reached the higher measured carrier density in 26 of 26 p-type pairs, mostly against three oxides, and 36 of 47 n-type ones, and in wide gaps the limits can be too hopeful by 0.7 eV or more."}, "notes": ["The limits are from vacancies of Mg, B, O and F; the vacancy of a whole BO₃ ion; interstitial Mg, B, O and F; the antisites F on O, F on Mg, F on B, O on Mg, O on B, Mg on F, Mg on O, B on F, B on O, B on Mg, O on F and Mg on B. Net charges are in brackets, with any spin. With its electrons paired, each is taken at its usual charges, or, if it has none, at growing charges of both signs, up to one that is too great for it, and beyond 4 only as far as its ions' full charges lead. Unpaired electrons are tried where one of those states has a level for them. A listed state needn't be the defect's stable one anywhere in the gap, and at a high charge may include carriers that the host traps beside it. No molecular ion was calculated as an interstitial. The supercell has 120 atoms, and its images lie 10.8 Å apart. There, at one mean-value k-point, away from Γ, VASP relaxed 126 defect structures with PBEsol, and then, with r²SCAN, each defect's best at each charge that it held. A relaxation stops, often at its first step in the second functional, once it is predicted to gain under 4 meV more in the first or 8 meV in the second, and that gain is counted. One that runs out of steps may have up to 50 meV left. The size correction (after Kumagai and Oba) uses a static permittivity of 5.3 to 5.6 by axis.", "A limit is the Fermi level at which the first of these native defects costs nothing, and says nothing of whether a dopant dissolves or is shallow. The growth may be as rich in F as the element is at 0 K, and isn't limited by the hot gas.", "The remaining notes are on the crystal's structure and ground state.", "The gap in r²SCAN is typically 20 to 30% too narrow, by our tests."], "caution": "Some of these results are doubtful; see the notes after them.", "structure": {"cell": {"a": 8.806, "c": 3.088}, "sites": [["Mg", "6h", 0.367, 0.0299, 0.25], ["B", "2c", "1/3", "2/3", 0.25], ["O", "6h", 0.1545, 0.6042, 0.25], ["F", "6h", 0.3, 0.2101, 0.25]], "relaxed_in": "r²SCAN", "starting_structure": "a calculated one from the Materials Project"}, "values": {"host_band_gap_eV": 7.59, "p_type_limit_above_valence_band_eV": 1.52, "n_type_limit_below_conduction_band_eV": null, "growth_for_these_limits": "the best for each doping", "are_only_lower_bounds": true}, "ground_state": {"method": "r²SCAN", "program": "our DFT code", "energy_above_hull_meV_per_atom": 0, "magnetic_order": "none"}, "notes_on_the_results": {"notes": ["Aligned by the mean electrostatic potential, HSE06's valence-band top lies 0.94 eV below r²SCAN's, and its conduction-band bottom 0.24 eV above r²SCAN's, whose gap is 6.41 eV with the supercell's settings. The chemical potentials are bounded by the crystal's competing phases, calculated in our DFT code with r²SCAN at 0 K, and by O₂ at 1000 K and 1 bar, with free energies from CODATA and the NIST-JANAF tables. Any lower form of its own formula is ignored.", "p-type limit: 1.52 eV, counted from the valence-band top into the gap. With the Fermi level there, interstitial Mg (2+) costs nothing. This is in the growth that favours p-type doping most, with chemical potentials, counted from the elements at 0 K, of −5.37 eV for Mg, −4.82 eV for B, −1.10 eV for O and −3.07 eV for F, in equilibrium with O₂ gas at 1000 K and 1 bar, solid MgF₂ from the Materials Project and solid Mg₃B₇O₁₃F (structure by analogy). The limit depends on how stable solid Mg₃B₇O₁₃F really is, for which only a predicted structure was used.", "In that growth, with the Fermi level at the valence-band top, the formation energies, in the order in which the donors would pin it, are −3.04 eV for interstitial Mg (2+), −1.12 eV for F on O (+), −1.07 eV for the F vacancy (+), −3.20 eV for Mg on F (3+), −1.18 eV for the O vacancy (2+), −1.48 eV for the BO₃ vacancy (3+), −0.17 eV for Mg on O (3+, spin 1/2), 0.55 eV for B on F (4+), 0.83 eV for Mg on O (4+), 0.70 eV for interstitial B (3+), 0.73 eV for Mg on F (2+, spin 1/2), 1.94 eV for B on O (5+), 3.73 eV for B on O (4+, spin 1/2), 1.09 eV for B on Mg (+), 2.36 eV for the BO₃ vacancy (2+, spin 1/2), 2.72 eV for Mg on O (2+), 4.19 eV for B on O (3+), 4.27 eV for B on F (3+, spin 1/2), 4.01 eV for B on F (2+), 2.21 eV for the O vacancy (+, spin 1/2), 4.68 eV for interstitial B (2+, spin 1/2), 2.69 eV for interstitial Mg (+, spin 1/2), 6.12 eV for B on O (2+, spin 1/2), 3.85 eV for interstitial F (+), 4.23 eV for O on B (+), 5.06 eV for Mg on F (+), 6.01 eV for O on Mg (+, spin 1/2), 8.12 eV for B on F (+, spin 1/2), 8.75 eV for Mg on O (+, spin 1/2) and 9.19 eV for B on O (+). Where a defect costs more at a greater charge, by these energies it never takes that charge with the Fermi level in the gap. For a lower form of Mg on O (4+) there is only a rough estimate from PBEsol, by which it would pin the Fermi level later. Interstitial Mg (2+) has 6 F at 2.16 Å.", "n-type limit: not settled, since a calculation gave no energy for interstitial O (2−), which might pin first. The structures that did settle put it at 0.83 eV or more, counted from the conduction-band bottom into the gap. With the Fermi level at that value, O on F (−) costs nothing. This is with chemical potentials, counted from the elements at 0 K, of −1.16 eV for Mg, −0.08 eV for B, −4.78 eV for O and −5.17 eV for F, in equilibrium with solid MgF₂ from the Materials Project, solid B₆O from the Materials Project and solid MgO from the Materials Project.", "In that growth, with the Fermi level at the conduction-band bottom, the formation energies, in the order in which the acceptors would pin it, are −0.83 eV for O on F (−), −1.34 eV for the Mg vacancy (2−), −0.04 eV for O on Mg (4−), 0.00 eV for F on Mg (3−), 0.57 eV for F on B (4−), 0.49 eV for Mg on B (−), 1.55 eV for the B vacancy (3−), 2.33 eV for O on Mg (3−, spin 1/2), 2.65 eV for F on B (3−, spin 1/2), 0.89 eV for interstitial F (−), 0.90 eV for the F vacancy (−), 3.57 eV for B on O (3−), 5.72 eV for B on F (4−, spin 1), 2.98 eV for B on O (2−, spin 1/2), 6.00 eV for O on B (4−, spin 1/2), 7.97 eV for B on F (5−, spin 1/2), 4.83 eV for B on F (3−, spin 1/2), 3.54 eV for the B vacancy (2−, spin 1/2), 7.15 eV for Mg on O (4−), 4.06 eV for F on Mg (2−, spin 1/2), 4.63 eV for B on F (2−, spin 1), 7.01 eV for O on B (3−), 5.80 eV for O on Mg (2−), 6.80 eV for Mg on O (2−), 3.81 eV for the Mg vacancy (−, spin 1/2), 3.82 eV for B on O (−), 8.72 eV for F on B (2−), 9.40 eV for O on B (2−, spin 1/2), 5.06 eV for B on F (−, spin 1/2), 5.18 eV for Mg on F (−), 6.82 eV for Mg on O (−, spin 1/2), 8.82 eV for F on Mg (−), 9.54 eV for O on Mg (−, spin 1/2), 11.23 eV for O on B (−) and 11.85 eV for F on B (−, spin 1/2). Where a defect costs more at a greater charge, by these energies it never takes that charge with the Fermi level in the gap. O on F (−) has 3 Mg at 1.85 to 1.88 Å, where F had 3 Mg at 1.95 to 1.99 Å.", "HSE06 often falls short in a gap this wide. DD-RSH-CAM, a hybrid whose exact exchange follows the crystal's screening in r²SCAN, puts the band edges 10.7 eV apart, by our DFT code and without spin–orbit coupling. In oxides that is often 0.5 eV or more too wide. With its edges in place of HSE06's, the same defects would give a p-type limit of 3.76 eV. That can't be trusted across so large a difference, but the limits from HSE06 are probably too hopeful.", "F on Mg (+), F on B (2+), F on B (+), O on Mg (2+), O on B (3+), O on B (2+) and B on F (5+) are left out, since each doesn't hold that charge here, and takes electrons from the valence band or from distant atoms. O on B (5−), Mg on F (3−), Mg on F (2−) and Mg on O (3−) are left out, since each doesn't hold that charge here, and gives electrons to the conduction band or to distant atoms. Whether a defect holds a charge was tested only in PBEsol or r²SCAN, so a state that is left out might be held with the Fermi level between r²SCAN's band edge and HSE06's. One of the runs for each of F on Mg (+), O on Mg (2+), O on B (3+), B on F (3+, spin 1/2) and B on O (5+) gave no usable energy, so a cheaper form may have been missed."]}, "run_times": {"this_property": ["Our DFT code, r²SCAN single point (20 atoms, 72 k-points): 12 s on 4 vCPUs (Intel Xeon).", "Our DFT code, HSE06 single point with band energies (20 atoms, 54 k-points, bands at 1 k-point): 32 s on 16 vCPUs (AMD EPYC).", "Our DFT code, r²SCAN single point with band energies (20 atoms, 160 k-points, bands at 4 k-points): 13 s on 4 vCPUs (Intel Xeon).", "Our DFT code, r²SCAN DFPT Γ-point phonons, permittivity and Born charges with their ground state (20 atoms, 72 k-points, further k-points of its own for the field's response): 29 s on 16 vCPUs (AMD EPYC).", "pydefect, finite-size charge corrections, 187 runs: 2 to 6 s each on 4 vCPUs, summing to 8.2 min.", "Our DFT code, r²SCAN DFPT permittivity and Born charges with their ground state (20 atoms, 72 k-points, further k-points of its own for the field's response): 13 s on 16 vCPUs (AMD EPYC).", "Our DFT code, RPA@r²SCAN dielectric matrix at one q-point with its ground state (20 atoms, 3 k-points, 865 empty bands, 150 eV screening cutoff): 15 s on 16 vCPUs (Intel Xeon).", "Our DFT code, DD-RSH-CAM single point (20 atoms, 54 k-points): 42 s on 16 vCPUs (Intel Xeon).", "Our DFT code, DD-RSH-CAM's screened stand-in single point with band energies (20 atoms, 54 k-points, bands at 1 k-point): 42 s on 16 vCPUs (Intel Xeon).", "Its runs, timed or not, include those on the perfect crystal, and any on an element, but not those behind its hull of competing phases."]}}